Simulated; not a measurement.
{"formula": "CsH", "space_group": "Fm-3m", "property": "an error bar on a formation energy", "method": {"name": "BEEF-vdW's ensemble, starting from the crystal as relaxed in r²SCAN+rVV10", "program": "VASP 6.6.1", "settings": {"compare": "elements"}, "run_in": "BEEF-vdW", "as_run": ["Energies in BEEF-vdW, by VASP. Each spread is one standard deviation over its ensemble of functionals, with the structures and densities held.", "The crystal was relaxed again in BEEF-vdW, and its volume grew by 11.8%."], "by_quantity": ["formation energy: BEEF-vdW, with its ensemble's spread"], "in_general": "The crystal, its elements and competing phases are relaxed in BEEF-vdW, a trained functional with an ensemble of variants (Wellendorff et al., 2012). Of our 124 nonmagnetic compounds, 65% had a measured enthalpy within one spread. BEEF-vdW's formation enthalpies were 0.18 eV per atom too shallow for insulators, 0.12 for carbides, nitrides and borides, and about right for intermetallics. The spread misses errors that all variants share, as in NiO. VASP gives the energies, their parts, forces and stresses, and ASE makes the ensemble's members from the parts. Our own scripts step the structures to their minima, take differences between phases, and work out the members' spread and shares."}, "notes": ["Energies in BEEF-vdW, by VASP. Each spread is one standard deviation over its ensemble of functionals, with the structures and densities held.", "It wasn't set against any competing phase."], "caution": "Some of these results are doubtful; see the notes after them.", "values": {"formation_energy_in_BEEF-vdW_in_eV_per_atom": "-0.217 (relaxed again to a volume 12% larger than its ground state's)", "spread_of_the_formation_energy_over_BEEF-vdW's_ensemble_in_eV_per_atom": "0.121 (relaxed again to a volume 12% larger than its ground state's)"}, "structure": {"cell": {"a": 6.285}, "sites": [["Cs", "4a", 0, 0, 0], ["H", "4b", 0.5, 0.5, 0.5]], "relaxed_in": "r²SCAN+rVV10", "starting_structure": "a measured one from the Crystallography Open Database"}, "notes_on_the_results": {"notes": ["The crystal was relaxed again in BEEF-vdW, and its volume grew by 11.8%.", "Formation energy: −0.217 eV per atom, with a spread of 0.121, from bcc Cs (space group Im-3m) and H₂ molecules.", "In BEEF-vdW the crystal relaxed again to a volume 12% larger than its ground state's. So a difference from a value for the ground state's structure may be partly the structure's."], "on_the_method": {"uncertainty_of_the_calculation": {"formation energy": "0.12 eV per atom"}}}, "run_times": {"this_calculation": ["VASP, BEEF-vdW single point (2 atoms, 4×4×4 k-mesh, light settings): 9 s on 16 vCPUs (Intel Xeon).", "The learned potential PET-OMat, finite-difference Hessian to precondition DFT's relaxation, 3 runs (2 atoms): 10 to 12 s each on 4 vCPUs (AMD EPYC), summing to 32 s.", "VASP, BEEF-vdW relaxation, 3 runs (2 atoms): from 37 s (4×4×4 k-mesh, 3 steps) to 38 s (7×7×7 k-mesh, 3 steps) on 16 vCPUs, summing to 1.9 min.", "VASP, BEEF-vdW single point with its error ensemble, 3 runs: from 12 s (2 atoms, 7×7×7 k-mesh) to 2.4 min (2 atoms, 1 k-point) on 16 vCPUs, summing to 2.9 min.", "Together these used 80 vCPU-minutes."]}}